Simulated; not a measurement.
{"formula": "Mn2Fe3Ge", "space_group": "I4_1/amd", "property": "altermagnetism and spin splitting", "method": {"name": "r²SCAN", "program": "dft", "known_error": "Its classing of a given order agreed with a second analysis for all 137 antiferromagnets in our tests, so it is as sure as the calculated order and structure."}, "notes": ["These values belong to the calculated collinear order, which may well not be the real one, and another order would have others.", "The remaining notes are on the crystal's structure and ground state.", "r²SCAN puts the magnetic metals Cr, Fe and Co too low in energy beside many of their compounds, so one that has been made can seem unstable, most of all where that element is among its competing phases.", "r²SCAN can give a metal moments that are too large, or that the real one lacks, and can choose the wrong order.", "r²SCAN's large moments on Mn made several metals' volumes over 5% too large in our tests."], "caution": "The crystal's structure or ground state is in some doubt; see the notes after the results.", "structure": {"origin_choice": 2, "cell": {"a": 3.636, "c": 22.447}, "sites": [["Mn", "8e", 0, 0.25, 0.209], ["Fe", "4a", 0, 0.75, 0.125], ["Fe", "8e", 0, 0.25, 0.0432], ["Ge", "4b", 0, 0.25, 0.375]], "relaxed_in": "r²SCAN", "starting_structure": "a calculated one from the Alexandria database"}, "values": {"is_altermagnet": false, "largest_spin_moment_within_a_sphere_μB": 3.2}, "ground_state": {"method": "r²SCAN", "program": "dft", "energy_above_hull_meV_per_atom": 85, "magnetic_order": "antiferromagnetic"}, "notes_on_the_results": {"notes": ["In the calculated order, spins are opposed in all of the Mn–Mn pairs at 2.59 Å and in none of the Fe1–Mn pairs at 2.62 Å. An element's sites are numbered as they come in the structure. The real crystal's pattern can be another.", "It isn't an altermagnet, since an inversion takes one spin's atoms to the other's, which makes the two spins' bands the same at every k-point. None of the orders that were searched is one.", "The remaining notes are on the crystal's structure and ground state.", "The crystal's relaxation moved far from the starting structure."]}}